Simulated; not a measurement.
{"formula": "PmAlH6", "space_group": "R-3m", "property": "relaxed structure and formation energy", "method": {"name": "r²SCAN", "program": "our DFT code", "known_error": "On compounds of trivalent lanthanides with 4f in the core in our tests, it missed measured volumes by 1.5% and five formation enthalpies by 0.1 eV per atom on average. Its competing phases and elements may have used any of our builds. Put on one zero, their energies agreed within 0.13 meV per atom in nine of ten, but about one magnetic run in fifty ended in another state."}, "notes": ["A learned potential took the relaxation's first steps, and DFT finished it. No distortion of lower symmetry was looked for, except any that an order of spins or orbitals brings, so the crystal may be unstable against one.", "The hull is built from a list of measured and predicted phases of these elements, in the same method. Most of those were relaxed by a learned potential and then loosely by DFT, which in a few left the potential's cell as it was.", "The density takes Pm's mass number as 145.", "The formation energy leaves out zero-point energy, which matters with so much hydrogen.", "The formation energy is relative to double hcp Pm, fcc Al and H₂ molecules.", "Our list of phases has no other structure of this formula, so none was compared.", "Pm is calculated as trivalent, with its 4f electrons held in the core, so their moment and levels are left out. Its PAW file is pslibrary's, regenerated with an added f projector that was set by agreement with VASP.", "Holding 4f in the core leaves false steps in formation energy from one lanthanide to the next. The energy above the hull mostly cancels these steps. A frozen 4f shell overstates the lanthanides' contraction. In our r²SCAN tests against measured cells, insulators' volumes were typically 2% too large with Pr or Nd and 1 to 2% too small with Dy to Tm, against 0.5% too large with Y, La or Lu.", "Promethium has no stable isotope, so this crystal is radioactive.", "The gap in r²SCAN is usually too narrow, but the 4f levels that are left out, above all Pr's and Tb's, can really lie inside a wide gap, and make the real one narrower still."], "structure": {"cell": {"a": 6.385, "c": 6.141}, "sites": [["Pm", "3a", 0, 0, 0], ["Al", "3b", 0, 0, 0.5], ["H", "18h", 0.1197, 0.8803, 0.6774]], "relaxed_in": "r²SCAN", "before_relaxation": {"source": "a calculated one, made by putting other elements into a structure from the Materials Project or the Crystallography Open Database and relaxing it with the learned potential PET-OMat", "space_group": "R-3m", "cell": {"a": 6.4, "c": 6.149}, "sites": [["Pm", "3a", 0, 0, 0], ["Al", "3b", 0, 0, 0.5], ["H", "18h", 0.1201, 0.8799, 0.6787]]}}, "values": {"formation_energy_eV_per_atom": -0.376, "energy_above_hull_meV_per_atom": 0, "band_gap_eV": 2.54, "gap_is_direct": false, "least_direct_gap_eV": 3.23, "density_g_per_cm3": 4.09, "volume_Å3_per_atom": 9.04, "magnetic_order_without_4f_moments": "none", "dimensions_of_bonding": 3, "is_polar": false, "nearest_neighbours_Å": {"Al–H": 1.71, "Pm–H": 2.36}, "neighbours": {"Pm": "12 H (6 at 2.36 and 6 at 2.38 Å) and 2 Al at 3.07 Å (Al–Pm–Al 180°)", "Al": "6 H at 1.71 Å and 2 Pm at 3.07 Å (Pm–Al–Pm 180°) [AlH₆ octahedron, angles 84 to 96°]", "H": "1 Al at 1.71 Å and 2 Pm at 2.36 and 2.38 Å"}, "lowest_mixture_of_other_formulas": [{"formula": "AlH3", "space_group": "R-3c", "share_of_atoms": 0.5, "formation_energy_eV_per_atom": -0.068, "structure_is_from": "the Materials Project"}, {"formula": "PmH3", "space_group": "P-3c1", "share_of_atoms": 0.5, "formation_energy_eV_per_atom": -0.679, "structure_is_by_analogy": true}], "energy_above_that_mixture_meV_per_atom": -2}, "notes_on_the_results": {"notes": ["Through its 12 H, Pm shares faces with 2 Al, edges with 6 Pm, and corners with 6 Al. Through its 6 H, Al shares faces with 2 Pm, and corners with 6 Pm.", "The relaxed crystal is itself among the listed phases, one built by analogy with a form of NdAlH₆.", "No moments survive from a start with parallel spins.", "The band gap is indirect, from the zone-boundary point k = (0.5, 0, 0.5) to Γ. The least direct gap lies at a point near k = (0.37, 0.37, 0). Here k is in the reciprocal axes of the conventional cell."]}, "run_times": {"relaxation_and_ground_state": ["Our DFT code, r²SCAN single point, 2 runs (8 atoms): 5 s (175 k-points, spin-polarised) and 5 s (540 k-points) on 4 vCPUs (Intel Xeon).", "Our DFT code, r²SCAN relaxation (8 atoms, 175 k-points, 7 steps): 8 s on 4 vCPUs (Intel Xeon).", "Our DFT code, r²SCAN single point with band energies, 2 runs (8 atoms, 128 k-points): 4 s (bands at 95 k-points) and 5 s (bands at 45 k-points) on 4 vCPUs (Intel Xeon).", "Together these used 1.8 vCPU-minutes."]}}